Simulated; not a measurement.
{"formula": "Cu3Ga2(SeO3)6", "space_group": "P2_1/c", "property": "electric field gradients and quadrupole couplings", "method": {"name": "r²SCAN+U (U = 3 eV on Cu)", "program": "dft", "known_error": "In our tests on 74 crystals, none a known magnet or with a U, 83 quadrupole couplings lay typically 10% from the measured ones, but small ones can be far off, and in four salts with nearly degenerate d orbitals Fe's Mössbauer splittings were mostly 1.6 to 3 times too large."}, "notes": ["The gradients are for atoms at rest. Vzz is the tensor's principal value of largest size. A coupling is the size of eQVzz/h, for the isotope's tabulated quadrupole moment Q (Stone, IAEA, INDC(NDS)-0833, 2021). A site's number counts its element's sites in the structure's order.", "The gradients are those of the magnetic state, whose order, uneven filling of the orbitals or slight distortion can give a site a gradient or an asymmetry that the structure's symmetry forbids. Where it makes a site's atoms differ, the largest is given. An NQR line leaves out the hyperfine field of that order, which would split it.", "The remaining notes are on the crystal's structure and ground state.", "In our tests on ten oxides and oxychlorides of divalent Cu, the gap in r²SCAN with a U missed measured ones by 0.4 eV on average, and was from 1.0 too narrow to 0.4 too wide.", "r²SCAN+U can choose the wrong magnetic order, or give one to a crystal that really has none."], "caution": "Some of these results are doubtful; see the notes after them.", "structure": {"cell": {"a": 12.291, "b": 8.199, "c": 7.608, "beta": 95.92}, "sites": [["Cu", "2a", 0, 0, 0], ["Cu", "4e", 0.1207, 0.1212, 0.3711], ["Ga", "4e", 0.3259, 0.5064, 0.1345], ["Se", "4e", 0.1065, 0.6871, 0.1862], ["Se", "4e", 0.286, 0.0972, 0.0513], ["Se", "4e", 0.456, 0.6979, 0.862], ["O", "4e", -0.0001, 0.7338, 0.5411], ["O", "4e", 0.0176, 0.5345, 0.2425], ["O", "4e", 0.1772, 0.0332, 0.1519], ["O", "4e", 0.1774, 0.5934, 0.0353], ["O", "4e", 0.2467, 0.0179, 0.8487], ["O", "4e", 0.2505, 0.1983, 0.5125], ["O", "4e", 0.3672, 0.7329, 0.1915], ["O", "4e", 0.3868, 0.5262, 0.9117], ["O", "4e", 0.4469, 0.1103, 0.7561]], "relaxed_in": "r²SCAN+U (U = 3 eV on Cu)", "starting_structure": "a measured one from the Crystallography Open Database"}, "values": {"sites": {"Cu1": {"Vzz_1e21_V_per_m2": -17.7, "asymmetry": 0.31, "Vzz_axis": "at 86° to its shortest bond (to O)", "isotope": "63Cu", "quadrupole_coupling_size_MHz": 94.2, "highest_NQR_line_MHz": 47.8}, "Cu2": {"Vzz_1e21_V_per_m2": -17.0, "asymmetry": 0.87, "Vzz_axis": "at 82° to its shortest bond (to O)", "isotope": "63Cu", "quadrupole_coupling_size_MHz": 90.5, "highest_NQR_line_MHz": 50.6}, "Ga": {"Vzz_1e21_V_per_m2": 3.24, "asymmetry": 0.19, "isotope": "69Ga", "quadrupole_coupling_size_MHz": 13.4, "highest_NQR_line_MHz": 6.73}, "Se1": {"Vzz_1e21_V_per_m2": -36.0, "asymmetry": 0.18}, "Se2": {"Vzz_1e21_V_per_m2": -35.9, "asymmetry": 0.22}, "Se3": {"Vzz_1e21_V_per_m2": -34.6, "asymmetry": 0.03}, "O1": {"Vzz_1e21_V_per_m2": 12.2, "asymmetry": 0.85, "isotope": "17O", "quadrupole_coupling_size_MHz": 7.58, "highest_NQR_line_MHz": 2.05}, "O2": {"Vzz_1e21_V_per_m2": 12.1, "asymmetry": 0.52, "isotope": "17O", "quadrupole_coupling_size_MHz": 7.47, "highest_NQR_line_MHz": 2.14}, "O3": {"Vzz_1e21_V_per_m2": 14.1, "asymmetry": 0.47, "isotope": "17O", "quadrupole_coupling_size_MHz": 8.75, "highest_NQR_line_MHz": 2.52}, "O4": {"Vzz_1e21_V_per_m2": 13.5, "asymmetry": 0.27, "isotope": "17O", "quadrupole_coupling_size_MHz": 8.36, "highest_NQR_line_MHz": 2.47}, "O5": {"Vzz_1e21_V_per_m2": 14.6, "asymmetry": 0.29, "isotope": "17O", "quadrupole_coupling_size_MHz": 9.01, "highest_NQR_line_MHz": 2.66}, "O6": {"Vzz_1e21_V_per_m2": 12.8, "asymmetry": 0.81, "isotope": "17O", "quadrupole_coupling_size_MHz": 7.92, "highest_NQR_line_MHz": 2.16}, "O7": {"Vzz_1e21_V_per_m2": 14.1, "asymmetry": 0.31, "isotope": "17O", "quadrupole_coupling_size_MHz": 8.74, "highest_NQR_line_MHz": 2.57}, "O8": {"Vzz_1e21_V_per_m2": 14.3, "asymmetry": 0.39, "isotope": "17O", "quadrupole_coupling_size_MHz": 8.82, "highest_NQR_line_MHz": 2.57}, "O9": {"Vzz_1e21_V_per_m2": 13.7, "asymmetry": 0.46, "isotope": "17O", "quadrupole_coupling_size_MHz": 8.49, "highest_NQR_line_MHz": 2.45}}}, "ground_state": {"method": "r²SCAN+U", "program": "dft", "energy_above_hull_meV_per_atom": 0, "magnetic_order": "antiferromagnetic"}, "notes_on_the_results": {"notes": ["By Löwdin's projections, Cu1's d orbitals hold 9.24 electrons, and dxy + dx²−y² − (dxz + dyz)/2 − dz² is −0.67, with z along the axis of Vzz; Cu2's d orbitals hold 9.26 electrons, and dxy + dx²−y² − (dxz + dyz)/2 − dz² is −0.61, with z along the axis of Vzz. These counts move charge from anions to cations, so they compare only between sites with like neighbours, and to about 0.03 electron. A positive imbalance makes Vzz more positive, but uneven p orbitals, which aren't counted, often outweigh it.", "Where the asymmetry is near 1, Vzz's sign and axis say little.", "The remaining notes are on the crystal's structure and ground state.", "The electrons with a U may settle in several states, and this is the lowest that a search found in this cell."]}, "run_times": {"this_property": ["r²SCAN+U single point with electric field gradients (58 atoms, 60 k-points, spin-polarised): 6.9 min on 16 vCPUs (AMD EPYC).", "r²SCAN+U single point (58 atoms, 60 k-points, spin-polarised): 17 min on 16 vCPUs (Intel Xeon).", "Together these used 6.4 vCPU-hours."]}}